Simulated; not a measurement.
{"formula": "SrYSn6", "space_group": "P4/mmm", "property": "relaxed structure and formation energy", "method": {"name": "r²SCAN", "program": "dft", "known_error": "On alloys and other crystals with few anions or none in our tests, it missed measured formation enthalpies by 0.05 eV per atom and volumes by 1.5% on average. Its competing phases and elements may have used any of our builds. Put on one zero, their energies agreed within 0.13 meV per atom in nine of ten, but about one magnetic run in fifty ended in another state."}, "notes": ["A learned potential took the relaxation's first steps, and DFT finished it. No distortion of lower symmetry was looked for, except any that an order of spins or orbitals brings, so the crystal may be unstable against one.", "The values with spin–orbit coupling rest on a further run, with no atom moved. All the others leave it out.", "The hull is built from a list of measured and predicted phases of these elements, in the same method. Most of those were relaxed by a learned potential and then loosely by DFT, which in a few left the potential's cell as it was.", "In our tests the cohesive energies of 22 transition metals missed by 0.4 eV per atom on average, and a compound carries its elements' errors in proportion.", "The states at the Fermi level are averaged over about 0.1 eV.", "A label such as Sn1 counts that element's sites, in the structure's order.", "Our list of phases has no other structure of this formula, so none was compared.", "r²SCAN puts grey tin, the reference for Sn, about 0.1 eV per atom too far below white tin, the metal (against the real difference in Mehl et al., arXiv:2010.07168). So a metal's formation energy can be about 0.1 eV too high for each Sn atom, as our fit to measured intermetallics also finds, with a wide scatter. That changes its energy above the hull only where elemental Sn is a competing phase."], "structure": {"cell": {"a": 4.788, "c": 9.436}, "sites": [["Sr", "1a", 0, 0, 0], ["Y", "1b", 0, 0, 0.5], ["Sn", "1c", 0.5, 0.5, 0], ["Sn", "1d", 0.5, 0.5, 0.5], ["Sn", "4i", 0, 0.5, 0.2574]], "relaxed_in": "r²SCAN", "before_relaxation": {"source": "a calculated one from the Alexandria database", "space_group": "P4/mmm", "cell": {"a": 4.823, "c": 9.465}, "sites": [["Sr", "1a", 0, 0, 0], ["Y", "1b", 0, 0, 0.5], ["Sn", "1c", 0.5, 0.5, 0], ["Sn", "1d", 0.5, 0.5, 0.5], ["Sn", "4i", 0, 0.5, 0.2574]]}}, "values": {"formation_energy_eV_per_atom": -0.395, "energy_above_hull_meV_per_atom": 72, "cohesive_energy_eV_per_atom": 3.58, "band_gap_eV": 0.0, "states_at_fermi_level_per_eV_per_atom": 0.4, "unenhanced_sommerfeld_coefficient_mJ_per_K2_per_mol_of_atoms": 0.95, "density_g_per_cm3": 6.82, "volume_Å3_per_atom": 27.04, "magnetic_order": "none", "formation_energy_with_spin_orbit_eV_per_atom": -0.395, "band_gap_with_spin_orbit_eV": 0.0, "states_at_fermi_level_with_spin_orbit_per_eV_per_atom": 0.42, "dimensions_of_bonding": 3, "is_polar": false, "nearest_neighbours_Å": {"Sn–Sn": 3.31, "Y–Sn": 3.31, "Sr–Sn": 3.39}, "neighbours": {"Sr": "12 Sn (4 at 3.39 and 8 at 3.41 Å) [cuboctahedron]", "Y": "12 Sn (8 at 3.31 and 4 at 3.39 Å) [cuboctahedron]", "Sn1": "4 Sr at 3.39 Å and 8 Sn at 3.41 Å [cuboctahedron]", "Sn2": "8 Sn at 3.31 Å and 4 Y at 3.39 Å", "Sn3": "2 Y at 3.31 Å, 8 Sn (2 at 3.31, 4 at 3.39 and 2 at 3.41 Å) and 2 Sr at 3.41 Å [cuboctahedron]"}, "lowest_mixture_of_other_formulas": [{"formula": "Y2Sn5", "space_group": "Pmmn", "share_of_atoms": 0.438, "formation_energy_eV_per_atom": -0.549, "structure_is_by_analogy": true}, {"formula": "SrSn2", "space_group": "P6_3mc", "share_of_atoms": 0.375, "formation_energy_eV_per_atom": -0.604, "structure_is_by_analogy": true}, {"formula": "Sn", "share_of_atoms": 0.188}], "energy_above_that_mixture_meV_per_atom": 72}, "notes_on_the_results": {"notes": ["The formation energy is relative to fcc Sr (ferromagnetic in r²SCAN, unlike the real metal; the moments lower that metal by about 8 meV per Sr atom), hcp Y (ferromagnetic in r²SCAN, unlike the real metal; the moments lower that metal by about 40 meV per Y atom) and grey Sn.", "The relaxed crystal is itself among the listed phases, one from Alexandria.", "No moments survive from a start with parallel spins."]}, "run_times": {"relaxation_and_ground_state": ["The learned potential PET-MAD, first guess at the structure, which DFT may not use (8 atoms): 11 s on 4 vCPUs (AMD EPYC).", "r²SCAN single point, 4 runs (8 atoms): from 6 s (144 k-points, light settings) to 15 s (432 k-points) on 4 vCPUs (AMD EPYC), summing to 39 s.", "r²SCAN relaxation (8 atoms, 192 k-points, 4 steps): 16 s on 4 vCPUs (AMD EPYC).", "r²SCAN single point with band energies (8 atoms, 192 k-points, bands at 121 k-points): 7 s on 16 vCPUs (AMD EPYC).", "r²SCAN single point with density of states (8 atoms, 108 k-points, 864-point k-mesh for the density of states): 16 s on 4 vCPUs (AMD EPYC).", "r²SCAN+SOC single point with density of states (8 atoms, 108 k-points, 864-point k-mesh for the density of states): 23 s on 16 vCPUs (AMD EPYC).", "Together these used 13 vCPU-minutes."]}}